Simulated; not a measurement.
{"step": "Al(CH3CH(CH2)CH3)3* → Al(CH3CH(CH2)CH3)2* + CH3CH(CH2)CH3*", "covered_by": "acac*, 3 in the cell, or 1.8 a nm²", "abbreviations": {"CH3CH(CH2)CH3": "isobutyl, C4H9", "acac": "acetylacetonate, C5H7O2"}, "face": "NiAl(110)", "about": "Part of a network of reactions for the thermal atomic layer deposition of NiAl on itself. The slab was cut from the crystal at rev-vdW-DF2's lattice (a = 2.881 Å), and is 6.2 Å thick, with its lowest 50% of atoms held and Al and Ni outermost. In rev-vdW-DF2 it had the lowest surface energy of 8 endings of 5 low-index faces that aren't polar, each in its smallest cell, at chemical potentials midway between those of the film's equilibria with its two neighbouring solids. In rev-vdW-DF2's tests of this slab with Cl, CO and an adatom, a finer k-mesh than the energies' moved an energy of adsorption by up to 0.02 eV (1.2%), a wider cell (where the site was the same) by 0.01 eV (1.1%), and more held layers by 0.04 eV (2.9%), where the percentages are of those energies' mean size.", "method": "Plane-wave PAW DFT in our DFT code. rev-vdW-DF2 made the structures and vibrations, from starts that learned potentials proposed, and r²SCAN+rVV10, optB88-vdW and RPBE are single points on those structures. optB88-vdW is close kin to rev-vdW-DF2, so their agreement shows little. RPBE has no dispersion, so it binds large fragments too weakly, to the slab and to each other. A star marks what is adsorbed. Energies are electronic, with no zero-point energy unless they say so. PET-MAD ran with D3 dispersion. The slab is Al56Ni56, with its lowest 56 atoms held, in a cell of 1.64 nm² by 25 Å, with a dipole correction. Its k-mesh is 2×2 shifted for structures and 3×3 for energies, which are extrapolated from a Gaussian smearing of 0.2 eV. Each energy had a search for lower electronic states. rev-vdW-DF2's also tested for a magnet, and the other methods have spin only where it found one. In a bond or a structure the slab's atoms are marked (s) and the layer's (l), and z is from the slab's highest atom under the layer alone. Atoms count as bonded within 1.22 times the sum of their covalent radii plus 0.1 Å, and hollows of different stacking aren't told apart. Wavenumbers are with the slab held still, so by the reduced mass the stretch of a bond to one of its atoms is too low, by up to about half where that atom is much the lighter. The layer is held still too, so the stretch of a heavy atom's bond to one of its light atoms can be several times too low. The layer's copies are spectators, and whatever the equation names is added to them. Every structure has that same count, which stay whole on the slab but are arranged anew, and its energy is taken against the layer alone, as its own search arranged it, which needn't be the lowest way. What is added can squeeze the spectators into the rest of a small cell, which can cost more than on a wide face at this coverage. Only a metal atom that is added, bare or in a complex, may bond to spectators, and not if one of its ligands is their like. Any other bond to one counts as another species, and so as another step. Whether such a layer would form, or last at a process's temperature, isn't tested here. Each reactant and product is at its lowest found, in a cell of its own with the whole layer. But Al(CH3CH(CH2)CH3)3* was sought by landing the free molecule, so a lower form may lie behind a barrier. A path may pass through such a form, and the values still count from the given one.", "the_layer_alone_in_rev-vdW-DF2": {"copies_by_their_bonds": {"O to 1 Al (×2)": 3}}, "search": "The learned potential PET-MAD began 18 scans and 40 guesses with the bonds half made, tried tops in 64 further arrangements of the spectators, and refined the lowest. DFT tried 3 of its lowest paths, and a lower one may exist. Moves between sites, of the spectators too, are taken to be faster than the step.", "known_errors": ["Against 15 barriers of small molecules on Ru, Rh, Ir and NiAl, derived from measurements (three are those of functionals that match molecular beams, one of them RPBE), the mean absolute error was 0.41 eV (46% of the mean size) in rev-vdW-DF2, 0.50 (55%) in r²SCAN+rVV10, 0.35 (39%) in optB88-vdW and 0.16 (18%) in RPBE. On average rev-vdW-DF2 put the 7 from the gas 0.56 eV (77%) too low, the 5 splittings on the surface 0.29 eV (31%) too low and the 3 recombinations 0.28 eV (22%) too high. In rev-vdW-DF2, 29 differences between them of over 0.2 eV (0.87 on average) were 58% off, and 86% had the right sign. So rev-vdW-DF2 missed our pass mark (0.2 eV and 25%, with differences under 50% off and 85% right in sign). RPBE met it. Trends between faces are barely tested. No measured case had a halogen, a precursor or a large ligand, or was on Mo or a silicide.", "In all 26 whole reactions that were checked against tabulated enthalpies (of metal halides, carbonyls and RuO₄), all four methods put the way from the gaseous precursor to the film too far uphill, by a mean 1.6 to 1.9 eV a molecule (47% to 57% of the mean size). Their spread doesn't show this error, and how it's shared among the steps is unknown.", "That check is of clean faces. Among spectators only two values were checked, water's binding among O on Ru and CO's barrier to burning among O on Rh (with 0.44 of a layer, against the measured 0.5), and the mean absolute error was 0.18 eV (20% of the mean size) in rev-vdW-DF2, 0.33 (37%) in r²SCAN+rVV10, 0.18 (21%) in optB88-vdW and 0.27 (30%) in RPBE. These are too few for a pass.", "A lower arrangement may exist. A fragment that is no step's reactant has seldom had such a start.", "Of 161 random states and tops on covered faces, a search twice as long from another seed found one lower by over 0.1 eV for 29 (18%), by 1.12 eV at most, and only a higher one for 25. It found one for 1 of the 2 that had none.", "In 14 random cases with no spin in the narrower cells, VASP's r²SCAN+rVV10 gave the saddles' heights over their two ends within 0.008 eV of this program's on average (1.0% of their mean size), and 0.04 eV at worst."], "outcome": "The top is a saddle that was converged on DFT's forces, with a negative curvature along its mode. DFT relaxations from its two sides gave the structures before and after it. Those could stop at 0.05 eV/Å, so either may be a shelf and no true minimum.", "top_above_the_reactants_eV": {"covered": {"rev-vdW-DF2": 0.25, "r²SCAN+rVV10": 0.25, "optB88-vdW": 0.27, "RPBE": 0.16, "range": "0.11 eV, 47% of their mean size (0.02 eV without RPBE)"}, "clean": {"rev-vdW-DF2": 0.08, "r²SCAN+rVV10": 0.05, "optB88-vdW": 0.13, "RPBE": 0.24}}, "top_above_the_free_molecule_eV": {"covered": {"rev-vdW-DF2": -0.92, "r²SCAN+rVV10": -1.11, "optB88-vdW": -1.25, "RPBE": 1.98, "range": "3.23 eV, 246% of their mean size (0.33 eV without RPBE)", "signs": "differ, but only by RPBE's"}, "clean": {"rev-vdW-DF2": -1.17, "r²SCAN+rVV10": -1.33, "optB88-vdW": -1.23, "RPBE": 0.86}}, "rise_of_the_top_from_the_clean_face_eV": {"rev-vdW-DF2": 0.25, "r²SCAN+rVV10": 0.22, "optB88-vdW": -0.02, "RPBE": 1.12, "range": "1.14 eV, 283% of their mean size (0.27 eV without RPBE)", "signs": "too near zero to tell"}, "entrance": "PET-MAD pressed the molecule through the layer onto the slab and lifted it off in several ways, and DFT relaxed only the highest point of the lowest one or two, with the height of its centre held and springs that keep its bonds from stretching far, which can raise it. A point whose layer then moved by over 0.8 Å is passed over, so the easiest way in may be lower. It lay 5.9 Å from the slab, and at -0.10 eV against the free molecule in rev-vdW-DF2. So no clear barrier over the gas was seen, but the potential may hide one further in. The layer moved by up to 0.3 Å in that relaxation, so a point further in may lie higher.", "rates": {"about": "By transition-state theory, at kT/h over the highest in free energy of the top and the two sides, with no tunnelling, diffusion or count of equivalent paths. Where two fragments meet, a constant is per site, and is to be multiplied by both coverages. The adsorbate's atoms vibrate harmonically on a rigid slab, with imaginary modes and those under 50 cm⁻¹ raised to that, which understates the entropy of what is loosely bound. They leave out the layer's own vibrations and the entropy of its arrangements. The products apart have no energy here, so no rise to them is counted.", "°C": [200, 300, 400], "forward": {"rev-vdW-DF2_zero_point_change_to_the_top_eV": -0.03, "rev-vdW-DF2_prefactor_over_the_top_at_300_°C_per_s": "6.2e+12", "log10_rate_constant_per_s": {"rev-vdW-DF2": [10.4, 10.8, 11.1], "r²SCAN+rVV10": [10.4, 10.9, 11.2], "optB88-vdW": [10.2, 10.7, 11.0], "RPBE": [11.3, 11.6, 11.8], "range": [1.1, 0.9, 0.8], "range_without_RPBE": [0.2, 0.2, 0.2]}}, "from_the_gas": {"about": "Of an ideal gas that is trapped at every collision, and then either leaves or takes this step, on 15 sites a nm². It assumes a free way to where the path begins, which may be a ready hole in the layer, so the real chance may be orders of magnitude lower.", "collisions_per_site_and_s_at_10_Pa": [5700.0, 5200.0, 4800.0], "log10_chance_per_collision_if_the_way_in_is_free": {"rev-vdW-DF2": [0.0, -0.3, -1.1], "r²SCAN+rVV10": [0.0, 0.0, -0.2], "optB88-vdW": [0.0, 0.0, 0.0], "RPBE": [-29.4, -25.5, -22.8], "range": [29.4, 25.5, 22.8], "range_without_RPBE": [0.0, 0.3, 1.1]}}}, "in_rev-vdW-DF2": {"apart": {"Al(CH3CH(CH2)CH3)3*": "Al to 1 Al and 1 Ni; C to 1 Al"}, "along_the_path": {"before": {"eV_against_the_top_on_the_structures_mesh": -0.25, "parting_Al1–C15_Å": 2.55, "bonded": "Al to 1 Al and 1 Ni; C to 1 Al"}, "top": {"eV_against_the_top_on_the_structures_mesh": 0.0, "parting_Al1–C15_Å": 3.79, "bonded": "Al to 1 Ni; C to 1 Al"}, "after": {"eV_against_the_top_on_the_structures_mesh": -0.06, "parting_Al1–C15_Å": 4.09, "bonded": "Al to 1 Ni; C to 1 Al and 1 Ni"}}, "at_the_top": {"bonds_to_the_slab_Å": {"Al1–Ni(s)": [2.38], "C15–Al(s)": [2.11]}, "own_bonds_Å": {"Al1–C2": 2.0, "C2–C5": 1.54, "C5–C7": 1.54, "C5–C11": 1.52, "C15–C18": 1.53, "C18–C20": 1.54, "C18–C24": 1.52, "Al1–C28": 2.03, "C28–C31": 1.54, "C31–C33": 1.53, "C31–C37": 1.53}, "bader_charge_e": -0.22, "bader_charges_e": {"Al1": 1.97, "C2": -0.65, "C5": 0.08, "C7": 0.02, "C11": 0.01, "C15": -0.61, "C18": 0.08, "C20": 0.02, "C24": 0.01, "C28": -0.67, "C31": 0.09, "C33": 0.02, "C37": 0.02}, "work_function_eV": {"the_layer_alone": 3.4, "with_it": 3.52}, "wavenumbers_cm-1": "71i 57 64 71 76 84 92 98 99 106 113 121 129 136 147 161 199 207 222 238 248 259 270 273 275 335 339 357 373 393 402 421 456 484 519 536 585 609 661 794 806 812 898 898 900 917 931 939 940 948 951 984 1006 1012 1016 1040 1051 1134 1137 1146 1153 1164 1168 1188 1194 1198 1285 1289 1295 1318 1319 1322 1335 1343 1344 1348 1353 1361 1363 1373 1388 1419 1425 1429 1433 1434 1436 1443 1445 1449 1449 1450 1456 2754 2832 2852 2877 2878 2881 2892 2903 2911 2924 2927 2929 2937 2966 2966 2974 2981 2983 2987 2991 2996 2998 3006 3008 3010 3015 3052", "to_the_nearest_spectators_Å": ["H3–H(l) 2.07", "H19–O(l) 2.10", "H40–H(l) 2.35"], "structure_Å": "Al1 0.00 0.00 2.07; C2 0.87 1.28 3.35; H3 0.55 2.28 3.03; H4 0.37 1.08 4.31; C5 2.39 1.32 3.58; H6 2.84 1.86 2.73; C7 2.70 2.08 4.88; H8 2.16 1.62 5.72; H9 3.78 2.06 5.12; H10 2.40 3.14 4.82; C11 3.04 -0.06 3.64; H12 2.66 -0.64 4.50; H13 2.86 -0.64 2.72; H14 4.13 0.03 3.75; C15 -3.58 1.23 1.89; H16 -4.67 1.06 1.69; H17 -3.26 0.27 2.35; C18 -3.52 2.39 2.90; H19 -3.90 3.27 2.37; C20 -4.43 2.12 4.10; H21 -5.47 1.95 3.78; H22 -4.10 1.24 4.66; H23 -4.43 2.98 4.79; C24 -2.11 2.73 3.36; H25 -2.12 3.58 4.06; H26 -1.64 1.88 3.88; H27 -1.47 3.01 2.51; C28 -0.91 -1.62 2.88; H29 -0.29 -2.46 2.48; H30 -1.86 -1.72 2.31; C31 -1.19 -1.91 4.37; H32 -1.62 -2.93 4.42; C33 -2.24 -0.97 4.95; H34 -2.50 -1.25 5.99; H35 -3.16 -0.97 4.35; H36 -1.86 0.07 4.98; C37 0.07 -1.92 5.23; H38 0.52 -0.91 5.29; H39 -0.15 -2.25 6.26; H40 0.83 -2.60 4.82; Ni(s) -0.19 0.31 -0.28; Al(s) -2.52 1.17 0.08; H(l) 0.56 4.13 3.97; O(l) -4.91 4.98 1.70; H(l) 3.07 -3.27 4.49"}}, "notes": ["In RPBE the reactant lies above the free molecule at this structure, so barriers and rates from that state mean little there."], "doubts": ["Some of these results are doubtful; see the notes after them."], "notes_on_the_results": {"doubts": ["In rev-vdW-DF2 3 of 5 starts of Al(CH3CH(CH2)CH3)3* on the clean face didn't stay as they were. The lowest of those became Al(CH3CH(CH2)CH3)2* + CH3CH(CH2)CH3*, 0.05 eV below the given state, which may be short-lived."]}, "run_times": ["a search for a fragment's layers with the learned potential PET-MAD (224 atoms): 5,037 s on 16 vCPUs (AMD EPYC).", "anneals by molecular dynamics, and relaxations with a learned potential, and not DFT (154 atoms): 105 s on one shared H100.", "relaxations with a learned potential, and not DFT (154 atoms): 2 s on one shared H100.", "rev-vdW-DF2 relaxation of a slab in our DFT code, 4 runs (154 atoms): 187 to 314 s each on 16 vCPUs (AMD EPYC).", "rev-vdW-DF2 single point on a slab in our DFT code, with a search for lower electronic states, 4 runs (154 to 194 atoms): 63 to 1,526 s each on 16 vCPUs (AMD EPYC, Intel Xeon).", "a search for a fragment's poses with the learned potential PET-MAD (152 atoms): 2,747 s on 16 vCPUs (AMD EPYC).", "a search for a step's saddles with the learned potential PET-MAD, 2 runs (152 to 194 atoms): 1,728 to 2,819 s each on 16 vCPUs (AMD EPYC).", "a search for a fragment's poses among spectators with the learned potential PET-MAD (194 atoms): 3,687 s on 16 vCPUs (AMD EPYC).", "rev-vdW-DF2 search for a saddle and its ends in our DFT code, with the learned potential PET-MAD choosing the steps (194 atoms): 3,016 s on 16 vCPUs (Intel Xeon).", "r²SCAN+rVV10 single point on a slab in our DFT code, with a search for lower electronic states, 2 runs (154 to 194 atoms): 293 to 406 s each on 16 vCPUs (AMD EPYC).", "optB88-vdW single point on a slab in our DFT code, with a search for lower electronic states, 2 runs (154 to 194 atoms): 89 to 246 s each on 16 vCPUs (AMD EPYC, Intel Xeon).", "RPBE single point on a slab in our DFT code, with a search for lower electronic states, 2 runs (154 to 194 atoms): 146 to 238 s each on 16 vCPUs (Intel Xeon).", "rev-vdW-DF2 force constants of an adsorbate by finite differences in our DFT code, 7 runs (194 atoms): 1,003 to 3,250 s each on 16 vCPUs (AMD EPYC, Intel Xeon)."]}